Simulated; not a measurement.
{"formula": "ScRh6Ge4", "space_group": "P-6m2", "property": "orbital make-up of the electronic states", "method": {"name": "r²SCAN, with Löwdin's projections of the states", "program": "our DFT code", "known_error": "In our tests on 61 crystals, our DFT code and VASP agreed within 0.05 eV on a centre and 1 point on a share nine times in ten, but another choice of orbitals often changes a share by 10 to 60% of itself, and typically moves a centre by 0.1 eV, or by 0.3 for an early metal's d and 0.7 for a metal's p."}, "notes": ["Our DFT code projects the states on free atoms' orbitals, made orthogonal by Löwdin's method, and our own script averages over energy, so counts and shares are approximate.", "A shell's centre is the mean energy of the middle 80% of its filled states, over all its element's atoms, and its marks are the means around their 10% and 90% points. Its count includes its share of the bonds, so a formally empty shell has one too.", "Energies are from the Fermi level, and states are counted down to −12 eV, or −17 for Sc 3d, Ge 4s and Ge 4p. A shell may have gaps between its marks, so its centre is a mean and needn't be a level. Weight in a distant band can pull a mark far out, and the centre too.", "Densities of states are of both spins, and are converged to about 5%, except beside narrow peaks and in dips. Those at the Fermi level are averaged over about 0.1 eV, so beside a steep edge they take in its tail.", "The rest of the states lies in shells that aren't named, such as most elements' outer s, or in no orbital, as between the atoms. Most metals' empty p shells aren't projected on, so their neighbours' counts and shares take in part of that weight.", "The d shell of Sc is wide enough to take in part of the neighbours' states, so its weight in the filled states and at the Fermi level can be too high."], "structure": {"cell": {"a": 7.16, "c": 3.732}, "sites": [["Sc", "1a", 0, 0, 0], ["Rh", "3j", 0.5337, 0.4663, 0], ["Rh", "3k", 0.1962, 0.8038, 0.5], ["Ge", "1c", "1/3", "2/3", 0], ["Ge", "3k", 0.8058, 0.1942, 0.5]], "relaxed_in": "r²SCAN", "starting_structure": "a calculated one, made by putting other elements into a structure from the Materials Project or the Crystallography Open Database and relaxing it with the learned potential PET-OMat"}, "values": {"filled_shells": {"Sc 3d": {"electrons_per_atom": 1.7, "centre_eV": -2.32, "lower_mark_eV": -6.1, "upper_mark_eV": -0.4}, "Rh 4d": {"electrons_per_atom": 8.4, "centre_eV": -2.71, "lower_mark_eV": -5.1, "upper_mark_eV": -0.9}, "Ge 4s": {"electrons_per_atom": 1.4, "centre_eV": -9.52, "lower_mark_eV": -11.0, "upper_mark_eV": -4.5}, "Ge 4p": {"electrons_per_atom": 2.7, "centre_eV": -4.13, "lower_mark_eV": -6.3, "upper_mark_eV": -1.3}}, "states_at_the_fermi_level_per_eV_per_atom": 0.36, "mean_states_per_eV_per_atom_in_ranges_from_the_fermi_level": {"−1.5 to 0 eV": 0.92, "−0.3 to 0 eV": 0.46, "0 to 0.3 eV": 0.36, "0 to 1.5 eV": 0.46}, "shares_at_the_fermi_level_percent": {"Rh 4d": 64, "Ge 4p": 14, "Sc 3d": 11, "Ge 4s": 5, "the rest": 5}, "states_at_the_fermi_level_per_eV_per_atom_of_its_element": {"Sc 3d": 0.45, "Rh 4d": 0.42, "Ge 4s": 0.049, "Ge 4p": 0.14}}, "ground_state": {"method": "r²SCAN", "program": "our DFT code", "energy_above_hull_meV_per_atom": 0, "magnetic_order": "none"}, "notes_on_the_results": {"notes": ["Within 1.5 eV of the Fermi level the density of states, per eV and atom and averaged over about 0.1 eV, is highest (1.74) at −1.30 eV. It stays above half of that from −2.33 to −0.93 eV, which reaches beyond those 1.5 eV. Within 1.5 eV of the Fermi level it is lowest (0.34) at +0.10 eV."]}, "run_times": {"this_property": ["Our DFT code, r²SCAN single point with density of states (11 atoms, 360 k-points, 2,178-point k-mesh for the density of states): 33 s on 16 vCPUs (AMD EPYC)."]}}